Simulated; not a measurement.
{"formula": "Bi2W2O9", "space_group": "Pbcn", "property": "point defect", "of": {"defect": "N on O's site", "site": ["O", "8d", 0.0879, 0.4694, 0.9937]}, "method": {"name": "r²SCAN supercell at one k-point, searched from several starting structures in PBEsol, corrected for its size, and set against HSE06's band edges", "program": "VASP 6.6.1, with our DFT code for the band edges and the permittivity, and pydefect 0.10.1 for the correction", "known_error": "Twenty-four acceptors' levels were 0.26 eV from measured ones on average, and mostly too deep; formation energies were 0.5 eV off for Schottky and Frenkel pairs, nearly all in halides, and a like calculation of neutral oxygen vacancies was 0.8 eV off."}, "notes": ["Its structure at a charge of +1 isn't described here, and may differ by bonds that are broken or made. Only the nearest neighbours are listed, so longer bonds may be left out. In such a compound of Bi and W, HSE06's gap may be too wide as well as too narrow, and the levels' depths err with it. The edges' error also passes into the formation energies of charged states, and of those with a shallow or localised carrier."], "caution": "Some of these results are doubtful; see the notes after them.", "values": {"host_band_gap_eV": 3.57, "stable_charges": null, "transition_levels": [{"charges": "+3/+2", "above_valence_band_eV": 0.82, "below_conduction_band_eV": 2.75}, {"charges": "+2/+1", "above_valence_band_eV": null, "below_conduction_band_eV": null}, {"charges": "+1/-1", "above_valence_band_eV": null, "below_conduction_band_eV": null}], "formation_energy_with_fermi_level_at_valence_band_top_eV": {"+3": -0.37, "+2": 0.46, "+1": null, "0": 3.29, "-1": 4.48}, "formation_energy_with_fermi_level_in_mid_gap_eV": 2.7, "growth_for_these_energies": {"favours_the_defect": "most", "chemical_potentials_from_elements_at_0_K_eV": {"N": -1.03, "O": -2.47}, "in_equilibrium_with": ["elemental Bi", "N₂ gas at 1000 K and 1 bar", "solid WO₃ from the Materials Project"]}, "unpaired_electrons": {"+3": 0, "+2": 1, "+1": 0, "-1": 0}, "capture_of_a_carrier": {"charge_before": 0, "captures": "electron", "zero_phonon_line_eV": 2.37, "relaxation_energy_eV": 0.9, "mean_phonon_energy_meV": 71, "huang_rhys_factor": 12.7, "classical_barrier_to_nonradiative_capture_eV": 0.6, "emission_peak_if_radiative_eV": 1.47, "emission_width_at_300_K_eV": 0.63}}, "structure": {"cell": {"a": 23.836, "b": 5.436, "c": 5.458}, "sites": [["Bi", "8d", 0.1963, 0.2282, 0.1342], ["W", "8d", 0.0764, 0.2543, 0.6666], ["O", "4c", 0, 0.6911, 0.25], ["O", "8d", 0.0655, 0.0424, 0.4254], ["O", "8d", 0.0879, 0.4694, 0.9937], ["O", "8d", 0.1515, 0.1809, 0.7268], ["O", "8d", 0.2498, 0.012, 0.4141]], "relaxed_in": "r²SCAN", "starting_structure": "a measured one from the Crystallography Open Database"}, "ground_state": {"method": "r²SCAN", "program": "our DFT code", "energy_above_hull_meV_per_atom": 0, "magnetic_order": "none"}, "notes_on_the_results": {"notes": ["Charges from +3 to −1 were calculated, in a supercell of 208 atoms whose images lie 10.9 Å apart. There, at one mean-value k-point, away from Γ, VASP relaxed 23 defect structures with PBEsol, and then, with r²SCAN, the best at each charge that the defect held. A relaxation stops, often at its first step in the second functional, once it is predicted to gain under 4 meV more in the first or 8 meV in the second, and that gain is counted. One that runs out of steps may have up to 50 meV left. The size correction (after Kumagai and Oba) uses a static permittivity of 31 to 56 by axis. Of three sites it is on the one that is lowest at a charge of −1, by 0.18 and 0.24 eV in PBEsol. Its other charges were started only there, and on another site its levels may differ. Of the nine sites that O has, only three were calculated.", "Aligned by the mean electrostatic potential, HSE06's valence-band top lies 0.51 eV below r²SCAN's, and its conduction-band bottom 0.33 eV above r²SCAN's, whose gap is 2.73 eV with the supercell's settings. These values leave out spin–orbit coupling, which narrows the ground state's gap by 0.09 eV. Unless it is said below, a deep level stays put while those edges move, so its depth changes by that edge's shift.", "At a charge of −1, it has 2 W at 1.77 to 2.06 Å, where O had 2 W at 1.79 to 2.15 Å. At a charge of +2, with one unpaired electron and 80% of the atoms' spin on one N and one O, it has 1 O at 1.34 Å and 1 W at 2.10 Å, where O had 2 W at 1.79 to 2.15 Å (of which 1 W is now 2.13 Å away), and one O atom has moved 1.5 Å towards the defect's site. At a charge of +3, it has 1 O at 1.25 Å and 1 W at 2.16 Å, where O had 2 W at 1.79 to 2.15 Å (of which 1 W is now 2.22 Å away), and one O atom has moved 1.8 Å towards the defect's site.", "At a charge of 0 the defect can capture an electron from the conduction-band bottom, which frees 2.37 eV. The atoms then move, by 3.0 amu^½ Å in mass-weighted distance, and give 0.90 eV to phonons, so the emission peaks at 1.47 eV. Of that relaxation, 0.16 eV is the correction for the cell's size, mostly for the ions' polarisation beyond it. The motion and its forces are only those within the cell. By the forces that set off that motion, the phonons' mean energy is 71 meV, and so the Huang–Rhys factor is 13. That makes the band 0.60 eV wide at half its height in the cold, and 0.63 eV at 300 K. The two states' parabolas cross 0.60 eV up, which is the classical barrier to capture without light. Any error in HSE06's gap passes into these energies. This capture is at the level (0/−1), 1.19 eV above the valence-band top and 2.37 eV below the conduction-band bottom. That isn't among the levels above, since the state at a charge of 0 misses being stable by 0.15 eV where it comes nearest. In that state, with one unpaired electron and 49% of the atoms' spin on one N, it has 2 W at 1.86 to 2.12 Å, where O had 2 W at 1.79 to 2.15 Å. Stiff modes rule the phonons' mean energy, so the Huang–Rhys factor is a lower bound. The electron is taken from its band's edge, though by this method it first traps itself in this crystal, by perhaps 0.19 eV, which would lower the zero-phonon line by as much. In our tests in GaN, this method's emission peaks were 0.15 to 0.9 eV too low.", "The closed shell at a charge of +1 came out unstable beside a stable open one, from whose structure it wasn't started. So a lower form or spin of it may have been missed, and its energy and levels aren't settled.", "These numbers aren't settled, and are only for information. The charges that came out stable are +3, +2 and −1. With the Fermi level at the valence-band top, the formation energy came out at 2.09 eV at a charge of +1. Counted from the valence-band top, the runs put the level (+2/−1) at 1.34 eV.", "N₂ and O₂ are taken as no richer than at 1000 K and 1 bar, and all else is at 0 K. With the Fermi level less than 0.12 eV above the valence-band top its energy is below zero, so it would form until it had pushed the Fermi level back.", "The remaining notes are on the crystal's structure and ground state.", "The crystal's relaxation began in space group Pna2_1 with 52 atoms in the primitive cell, and ended within 0.03 Å of the higher symmetry of space group Pbcn.", "Without spin–orbit coupling, a wide gap in r²SCAN of an oxide of Bi is typically within about 10% of the measured edge of absorption."]}, "run_times": {"this_property": ["Our DFT code, r²SCAN single point (52 atoms, 18 k-points): 45 s on 4 vCPUs (AMD EPYC).", "Our DFT code, r²SCAN single point (52 atoms, 50 k-points): 35 s on 16 vCPUs (AMD EPYC).", "Our DFT code, HSE06 single point with band energies (52 atoms, 18 k-points, bands at 4 k-points): 6.8 min on 32 vCPUs (AMD EPYC).", "Our DFT code, r²SCAN single point with band energies (52 atoms, 30 k-points, bands at 4 k-points): 36 s on 16 vCPUs (AMD EPYC).", "Our DFT code, r²SCAN DFPT Γ-point phonons, permittivity and Born charges with their ground state (52 atoms, 24 k-points, further k-points of its own for the field's response): 12 min on 16 vCPUs (AMD EPYC).", "pydefect, finite-size charge corrections, 35 runs: 3 to 7 s each on 4 vCPUs, summing to 2.3 min.", "Its runs, timed or not, include those on the perfect crystal, and any on an element, but not those behind its hull of competing phases."]}}